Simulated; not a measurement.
{"fragment": "Cu(hfac)2", "formula": "CuC10H2O4F12", "covered_by": "C2H5*, 7 in the cell, or 3.8 a nm²", "abbreviations": {"hfac": "hexafluoroacetylacetonate, C5HO2F6"}, "face": "θ-CuAl₂(001)", "about": "Part of a network of reactions for the thermal atomic layer deposition of CuAl2 on itself. The slab was cut from the crystal at rev-vdW-DF2's lattice (a = 6.044, c = 4.870 Å), and is 7.1 Å thick, with its lowest 55% of atoms held and Al outermost. In rev-vdW-DF2 it had the lowest surface energy of 29 endings of 9 low-index faces that aren't polar, each in its smallest cell, at chemical potentials midway between those of the film's equilibria with its two neighbouring solids. In rev-vdW-DF2's tests of this slab with Cl, CO and an adatom, a finer k-mesh than the energies' moved an energy of adsorption by up to 0.07 eV (5.8%), a wider cell (where the site was the same) by 0.02 eV (1.8%), and more held layers by 0.10 eV (8.0%), where the percentages are of those energies' mean size. The film is taken to be this form of the crystal, though it may grow in another, or be amorphous.", "method": "Plane-wave PAW DFT in our DFT code. rev-vdW-DF2 made the structures and vibrations, from starts that learned potentials proposed, and r²SCAN+rVV10, optB88-vdW and RPBE are single points on those structures. optB88-vdW is close kin to rev-vdW-DF2, so their agreement shows little. RPBE has no dispersion, so it binds large fragments too weakly, to the slab and to each other. A star marks what is adsorbed. Energies are electronic, with no zero-point energy unless they say so. PET-MAD ran with D3 dispersion. The slab is Al80Cu30, with its lowest 60 atoms held, in a cell of 1.83 nm² by 25 Å, with a dipole correction. Its k-mesh is 2×2 shifted for structures and 3×3 for energies, which are extrapolated from a Gaussian smearing of 0.2 eV. Each energy had a search for lower electronic states. rev-vdW-DF2's also tested for a magnet, and the other methods have spin only where it found one. In a bond or a structure the slab's atoms are marked (s) and the layer's (l), and z is from the slab's highest atom under the layer alone. Atoms count as bonded within 1.22 times the sum of their covalent radii plus 0.1 Å, and hollows of different stacking aren't told apart. Wavenumbers are with the slab held still, so by the reduced mass the stretch of a bond to one of its atoms is too low, by up to about half where that atom is much the lighter. The layer is held still too, so the stretch of a heavy atom's bond to one of its light atoms can be several times too low. The layer's copies are spectators, and whatever the equation names is added to them. Every structure has that same count, which stay whole on the slab but are arranged anew, and its energy is taken against the layer alone, as its own search arranged it, which needn't be the lowest way. What is added can squeeze the spectators into the rest of a small cell, which can cost more than on a wide face at this coverage. Only a metal atom that is added, bare or in a complex, may bond to spectators, and not if one of its ligands is their like. Any other bond to one counts as another species, and so as another step. Whether such a layer would form, or last at a process's temperature, isn't tested here.", "the_layer_alone_in_rev-vdW-DF2": {"copies_by_their_bonds": {"C to 1 Al": 7}}, "known_errors": ["Against 9 binding energies of H, O and small molecules on Ru, Rh and Ir, derived from measurements, the mean absolute error was 0.33 eV (29% of the mean size) in rev-vdW-DF2, 0.49 (43%) in r²SCAN+rVV10, 0.33 (29%) in optB88-vdW and 0.29 (25%) in RPBE. In rev-vdW-DF2, all of them were too strong. RPBE's error is mostly that of NH₃ and two alkanes, which it binds too weakly or not at all. In rev-vdW-DF2, 7 differences between them of over 0.2 eV (0.61 on average) were 25% off, and 100% had the right sign. So rev-vdW-DF2 missed our pass mark (0.2 eV and 25%, with differences under 50% off and 85% right in sign). Trends between faces are barely tested. No measured case had a halogen, a precursor or a large ligand, or was on Mo or a compound.", "In all 26 whole reactions that were checked against tabulated enthalpies (of metal halides, carbonyls and RuO₄), all four methods put the way from the gaseous precursor to the film too far uphill, by a mean 1.6 to 1.9 eV a molecule (47% to 57% of the mean size). Their spread doesn't show this error, and how it's shared among the steps is unknown.", "That check is of clean faces. Among spectators only two values were checked, water's binding among O on Ru and CO's barrier to burning among O on Rh (with 0.44 of a layer, against the measured 0.5), and the mean absolute error was 0.18 eV (20% of the mean size) in rev-vdW-DF2, 0.33 (37%) in r²SCAN+rVV10, 0.18 (21%) in optB88-vdW and 0.27 (30%) in RPBE. These are too few for a pass.", "A lower arrangement may exist. A fragment that is no step's reactant has seldom had such a start.", "Of 161 random states and tops on covered faces, a search twice as long from another seed found one lower by over 0.1 eV for 29 (18%), by 1.12 eV at most, and only a higher one for 25. It found one for 1 of the 2 that had none.", "In 14 random cases with no spin in the narrower cells, VASP's r²SCAN+rVV10 gave the saddles' heights over their two ends within 0.008 eV of this program's on average (1.0% of their mean size), and 0.04 eV at worst."], "search": "The learned potential PET-MAD relaxed 56 starts, and then 32 changes to the lowest. The starts brought the free molecule down onto the layer or into a hole in it, or took its poses from the clean face, so a lower form may lie behind a barrier. Some were set aside, as it broke up (2 starts); a spectator rose out of contact with the slab (1 start). Another learned potential relaxed the lowest again. DFT relaxed 4 of the proposed structures.", "reaction": "Cu(hfac)2(g) → Cu(hfac)2*", "its_energy_eV": {"covered": {"rev-vdW-DF2": -4.27, "r²SCAN+rVV10": -5.02, "optB88-vdW": -4.95, "RPBE": 0.81, "range": "5.83 eV, 155% of their mean size (0.75 eV without RPBE)", "signs": "differ, but only by RPBE's"}, "clean": {"rev-vdW-DF2": -6.16, "r²SCAN+rVV10": -6.5, "optB88-vdW": -6.59, "RPBE": -3.28}}, "rise_from_the_clean_face_eV": {"rev-vdW-DF2": 1.89, "r²SCAN+rVV10": 1.49, "optB88-vdW": 1.64, "RPBE": 4.09, "range": "2.60 eV, 114% of their mean size (0.40 eV without RPBE)", "signs": "agree"}, "entrance": "PET-MAD pressed the molecule through the layer onto the slab and lifted it off in several ways, and DFT relaxed only the highest point of the lowest one or two, with the height of its centre held and springs that keep its bonds from stretching far, which can raise it. A point whose layer then moved by over 0.8 Å is passed over, so the easiest way in may be lower. It lay 5.5 Å from the slab, and at -0.30 eV against the free molecule in rev-vdW-DF2. So no clear barrier over the gas was seen, but the potential may hide one further in. The layer moved by up to 0.5 Å in that relaxation, so a point further in may lie higher.", "in_rev-vdW-DF2": {"bonded": "Cu to 4 Al and 1 Cu; O to 1 Al (×3); C to 1 Al (×2); O to 2 Al; F to 1 Al", "bonded_on_the_clean_face": "Cu to 4 Al and 1 Cu; O to 1 Al (×3); C to 1 Al (×2); F to 1 Al; O to 2 Al", "bonds_to_the_slab_Å": {"Cu1–Cu(s)": [2.38], "Cu1–Al(s)": [2.47, 2.6, 2.61, 2.79], "O2–Al(s)": [1.84], "C6–Al(s)": [2.12], "O7–Al(s)": [1.86, 1.87], "O16–Al(s)": [1.78], "C17–Al(s)": [2.14], "O21–Al(s)": [1.83], "F27–Al(s)": [2.15]}, "own_bonds_Å": {"Cu1–O2": 2.06, "O2–C3": 1.36, "C3–C4": 1.35, "C4–C6": 1.46, "C6–O7": 1.49, "C6–C8": 1.51, "C8–F9": 1.35, "C8–F10": 1.37, "C8–F11": 1.37, "C3–C12": 1.51, "C12–F13": 1.35, "C12–F14": 1.36, "C12–F15": 1.37, "O16–C17": 1.44, "C17–C18": 1.49, "C18–C20": 1.34, "Cu1–O21": 2.19, "C20–O21": 1.34, "C20–C22": 1.52, "C22–F23": 1.36, "C22–F24": 1.36, "C22–F25": 1.35, "C17–C26": 1.52, "C26–F27": 1.42, "C26–F28": 1.35, "C26–F29": 1.35}, "bader_charge_e": -4.97, "bader_charges_e": {"Cu1": 0.03, "O2": -1.34, "C3": 0.55, "C4": 0.0, "C6": 0.01, "O7": -1.4, "C8": 1.67, "F9": -0.63, "F10": -0.68, "F11": -0.63, "C12": 1.72, "F13": -0.63, "F14": -0.63, "F15": -0.62, "O16": -1.3, "C17": 0.0, "C18": 0.0, "C20": 0.59, "O21": -1.34, "C22": 1.72, "F23": -0.63, "F24": -0.62, "F25": -0.63, "C26": 1.64, "F27": -0.71, "F28": -0.62, "F29": -0.64}, "work_function_eV": {"the_layer_alone": 4.27, "with_it": 4.71}, "to_the_nearest_spectators_Å": ["C3–H(l) 2.30", "F27–H(l) 2.37", "F10–H(l) 2.46"], "structure_Å": "Cu1 0.00 0.00 0.94; O2 1.74 -0.92 1.56; C3 2.35 -0.63 2.74; C4 3.36 0.24 2.90; H5 3.75 0.33 3.91; C6 3.97 1.14 1.92; O7 3.16 1.53 0.73; C8 4.50 2.35 2.66; F9 5.42 2.00 3.59; F10 5.09 3.25 1.80; F11 3.58 3.09 3.36; C12 1.68 -1.31 3.90; F13 2.30 -1.07 5.08; F14 1.60 -2.66 3.75; F15 0.39 -0.87 4.02; O16 -1.60 -1.71 1.13; C17 -2.94 -1.53 1.61; C18 -3.00 -0.57 2.74; H19 -3.54 -0.86 3.64; C20 -2.39 0.62 2.76; O21 -1.70 1.14 1.73; C22 -2.40 1.46 4.02; F23 -2.91 2.70 3.80; F24 -1.14 1.64 4.51; F25 -3.14 0.89 5.00; C26 -3.38 -2.84 2.25; F27 -3.15 -3.96 1.41; F28 -2.70 -3.17 3.37; F29 -4.69 -2.87 2.55; Cu(s) 0.41 0.00 -1.41; Al(s) -1.70 1.48 -0.07; Al(s) 1.42 2.09 0.30; Al(s) -0.96 -1.94 -0.52; Al(s) 2.15 -1.40 -0.16; Al(s) 4.67 0.79 -0.05; Al(s) -4.05 -0.93 -0.12; Al(s) -3.33 -4.41 -0.68; H(l) 3.36 -2.59 2.08; H(l) -3.57 -6.14 2.24; H(l) 5.20 5.29 3.18"}, "doubts": ["Some of these results are doubtful; see the notes after them."], "notes_on_the_results": {"doubts": ["Cu(hfac)2*, with the layer, moves an atom of the slab by about 1.04 Å, so it doesn't simply lie on the face as that was cut.", "On PET-MAD 41 of 112 starts of Cu(hfac)2* on the clean face broke up, so it may split as it lands. Its state is only the lowest that stayed whole."]}, "run_times": ["a search for a fragment's layers with the learned potential PET-MAD (250 atoms): 13,438 s on 16 vCPUs (AMD EPYC).", "anneals by molecular dynamics, and relaxations with a learned potential, and not DFT (159 atoms): 118 s on one shared H100.", "relaxations with a learned potential, and not DFT, 2 runs (159 to 188 atoms): 2 to 3 s each on one shared H100.", "rev-vdW-DF2 relaxation of a slab in our DFT code, 9 runs (159 to 188 atoms): 131 to 1,010 s each on 16 vCPUs (AMD EPYC, Intel Xeon).", "rev-vdW-DF2 single point on a slab in our DFT code, with a search for lower electronic states, 6 runs (159 to 188 atoms): 48 to 647 s each on 16 vCPUs (AMD EPYC, Intel Xeon).", "a search for a fragment's poses with the learned potential PET-MAD (139 atoms): 3,090 s on 16 vCPUs (AMD EPYC).", "a search for a fragment's poses among spectators with the learned potential PET-MAD (188 atoms): 3,205 s on 16 vCPUs (Intel Xeon).", "r²SCAN+rVV10 single point on a slab in our DFT code, with a search for lower electronic states, 3 runs (159 to 188 atoms): 223 to 526 s each on 16 vCPUs (AMD EPYC, Intel Xeon).", "optB88-vdW single point on a slab in our DFT code, with a search for lower electronic states, 3 runs (159 to 188 atoms): 126 to 147 s each on 16 vCPUs (AMD EPYC, Intel Xeon).", "RPBE single point on a slab in our DFT code, with a search for lower electronic states, 3 runs (159 to 188 atoms): 77 to 114 s each on 16 vCPUs (AMD EPYC).", "rev-vdW-DF2 force constants of an adsorbate by finite differences in our DFT code, 5 runs (188 atoms): 1,289 to 2,343 s each on 16 vCPUs (AMD EPYC, Intel Xeon).", "rev-vdW-DF2 relaxation with a molecule's height held in our DFT code, with the learned potential PET-MAD choosing the steps, 2 runs (188 atoms): 803 to 958 s each on 16 vCPUs (AMD EPYC).", "rev-vdW-DF2 single point on a slab in our DFT code, with a search for lower electronic states (188 atoms): 1,138 s on 32 vCPUs (AMD EPYC).", "r²SCAN+rVV10 single point on a slab in our DFT code, with a search for lower electronic states (188 atoms): 916 s on 32 vCPUs (Intel Xeon).", "optB88-vdW single point on a slab in our DFT code, with a search for lower electronic states (188 atoms): 262 s on 32 vCPUs (AMD EPYC).", "RPBE single point on a slab in our DFT code, with a search for lower electronic states (188 atoms): 803 s on 32 vCPUs (Intel Xeon)."]}